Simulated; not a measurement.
{"formula": "C17H16F2O2", "space_group": "P-1", "property": "effective masses", "method": {"name": "r²SCAN+rVV10 without spin–orbit coupling or phonons, as the bare bands' conductivity masses, averaged over each edge's carriers at 300 K", "program": "The DFT code and BoltzTraP2 26.3.1"}, "notes": ["A carrier's mass is the harmonic mean over directions.", "The distance to the next band is the least at one k-point, among the states within 0.1 eV of the edge.", "A density-of-states mass gives the effective density of states at 300 K, and can lie under the conductivity mass where a band isn't parabolic.", "Coordinates of k are in the reciprocal axes of the conventional cell.", "The remaining notes are on the crystal's structure and ground state.", "In a crystal of molecules, the gap in r²SCAN+rVV10 was typically 35 to 45% narrower than by G₀W₀ in our tests."], "caution": "The crystal's structure or ground state is in some doubt; see the notes after the results.", "values": {"electron_mass_mₑ": 9.0, "electron_masses_by_direction_mₑ": {"at 24° from [1−10]": 4.5, "at 28° from [110]": 17, "at 17° from c": 19}, "electron_density_of_states_mass_mₑ": 6.2, "effective_density_of_conduction_states_at_300_K_per_cm3": 3.9e+20, "conduction_bottom_at": "zone-boundary point k = (0.5, 0, 0.5)", "distance_to_the_next_conduction_band_eV": 0.08, "hole_mass_mₑ": 8.3, "hole_masses_by_direction_mₑ": {"at 19° from the normal to the ac plane": 3.7, "at 6° from c": 15, "at 22° from a": 42}, "hole_density_of_states_mass_mₑ": 7.0, "effective_density_of_valence_states_at_300_K_per_cm3": 4.6e+20, "valence_top_at": "zone-boundary point k = (0, 0.5, 0.5)", "distance_to_the_next_valence_band_eV": 0.06}, "structure": {"cell": {"a": 5.926, "b": 10.258, "c": 11.963, "alpha": 80.61, "beta": 85.01, "gamma": 74.03}, "sites": [["C", "2i", 0.0226, 0.2179, 0.0841], ["C", "2i", 0.0181, 0.6183, 0.1529], ["C", "2i", 0.0622, 0.1164, 0.178], ["C", "2i", 0.0608, 0.5064, 0.2385], ["C", "2i", 0.0842, 0.9701, 0.8014], ["C", "2i", 0.1577, 0.7654, -0.0105], ["C", "2i", 0.2036, 0.6528, 0.0853], ["C", "2i", 0.2633, 0.9607, 0.8716], ["C", "2i", 0.2945, 0.8741, 0.4796], ["C", "2i", 0.2883, 0.4252, 0.2587], ["C", "2i", 0.2942, 0.8584, 0.9642], ["C", "2i", 0.3357, 0.3073, 0.3533], ["C", "2i", 0.4096, 0.3477, 0.4596], ["C", "2i", 0.4323, 0.5725, 0.1069], ["C", "2i", 0.4732, 0.46, 0.1913], ["C", "2i", 0.4689, 0.7277, 0.3373], ["C", "2i", 0.4826, 0.2265, 0.5532], ["H", "2i", 0.0844, 0.5196, 0.7094], ["H", "2i", 0.1135, 0.061, 0.4478], ["H", "2i", 0.1306, 0.2894, 0.0689], ["H", "2i", 0.16, 0.3194, 0.8613], ["H", "2i", 0.1997, 0.1058, 0.2353], ["H", "2i", 0.1783, 0.271, 0.3745], ["H", "2i", 0.2633, 0.4253, 0.4923], ["H", "2i", 0.327, 0.6771, 0.3517], ["H", "2i", 0.3456, 0.1722, 0.5717], ["H", "2i", 0.3732, 1.0307, 0.856], ["H", "2i", 0.3486, 0.6032, 0.7955], ["H", "2i", 0.3738, 0.3445, 0.6914], ["H", "2i", 0.4193, 0.8141, 0.2697], ["H", "2i", 0.4216, 0.4046, 0.9459], ["H", "2i", 0.4445, 0.6053, 0.5625], ["H", "2i", 0.4755, 0.2224, 0.326], ["O", "2i", 0.1358, 0.8383, 0.5394], ["O", "2i", 0.2782, 1.0012, 0.4335], ["F", "2i", 0.0538, 0.0677, 0.7095], ["F", "2i", 0.4653, 0.8511, 0.0344]], "relaxed_in": "r²SCAN+rVV10", "starting_structure": "a measured one from the Crystallography Open Database"}, "ground_state": {"method": "r²SCAN+rVV10", "program": "dft", "energy_above_hull_meV_per_atom": 174, "magnetic_order": "none"}, "notes_on_the_results": {"notes": ["The remaining notes are on the crystal's structure and ground state.", "The crystal's relaxation moved far from the starting structure.", "Its volume ends 8% smaller than in the measured structure from which it began. The calculation leaves out thermal and zero-point expansion."], "on_the_method": {"known_error": "We have no test on crystals of molecules or on bands as narrow as its electrons' and holes', whose masses depend strongly on the functional, and whose real carriers often hop as small polarons."}}, "run_times": {"this_property": ["r²SCAN+rVV10 single point with band energies, 4 runs (74 atoms, 16 k-points): from 43 s (bands at 43 k-points) to 3.9 min (bands at 320 k-points) on 16 vCPUs (Intel Xeon), summing to 9.1 min.", "BoltzTraP2, band interpolation and Boltzmann transport (74 atoms, 5 bands, 289 irreducible k-points): 3 s on 4 vCPUs (Intel Xeon).", "Together these used 2.4 vCPU-hours."]}}